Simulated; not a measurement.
{"formula": "NaSbS2", "space_group": "C2/c", "property": "relaxed structure and ground state", "method": {"name": "PBE+D3", "program": "dft", "in_general": "The crystal is relaxed with density functional theory in a plane-wave PAW code, using PBE+D3, with spin. That is PBE, a GGA functional, with the D3(BJ) correction for dispersion forces. DFT starts from a learned potential's guess (PET-MAD or PET-OMat) where that lies near the starting structure, and from the starting structure too where the guess goes far. A few collinear magnetic orders are tried wherever a moment survives, and the relaxation keeps the starting symmetry unless such an order lowers it. All this is at 0 K, for perfectly ordered crystals, without zero-point energy, spin–orbit coupling or a Hubbard U.", "caveats": ["It was published in P-1, but has C2/c within 0.1 Å."]}, "values": {"volume_Å3_per_atom": 22.8, "density_g_per_cm3": 3.8, "formation_energy_eV_per_atom": -0.753, "band_gap_eV": 0.43, "least_direct_gap_eV": 0.57, "magnetic_order": "none"}, "structure": {"cell": {"a": 8.041, "b": 8.044, "c": 6.81, "beta": 124.08}, "sites": [["Na", "4e", 0, 0.1325, 0.25], ["Sb", "4e", 0, 0.6068, 0.25], ["S", "8f", 0.2279, 0.4028, 0.2392]], "relaxed_in": "PBE+D3", "starting_structure": "a measured one from the Crystallography Open Database", "before_relaxation": {"space_group": "P-1", "cell": {"a": 5.825, "b": 5.828, "c": 6.833, "alpha": 113.46, "beta": 113.48, "gamma": 90.07}, "sites": [["Na", "2i", 0.1338, 0.3684, 0.2495], ["Sb", "2i", 0.3972, 0.1027, 0.75], ["S", "2i", 0.1907, 0.8681, 0.2594], ["S", "2i", 0.3681, 0.6909, 0.7601]]}}, "measured": ["Measured at an unlisted temperature, in space group P-1: a = 5.825 Å, b = 5.828 Å, c = 6.833 Å, α = 113.46°, β = 113.48° and γ = 90.07° (Zhurnal Strukturnoi Khimii 20, 148, 1979; COD 1530128). The relaxed volume is 4.8% smaller. The relaxed crystal is more symmetric than the measured one: its cell's shape differs by strains of up to 1.7%, and its atoms are displaced by up to 0.10 Å."], "notes_on_the_results": {"notes": ["Relaxed NaSbS₂: space group C2/c, 8 atoms in the primitive cell, 22.80 Å³ per atom, 3.80 g/cm³", "The crystal began in space group P-1 with 8 atoms in the primitive cell, and ended within 0.03 Å of this higher symmetry.", "Neighbours: Na has 6 S (2 at 2.83, 2 at 2.87 and 2 at 2.90 Å) [NaS₆ octahedron, angles 82 to 99°]. Sb has 6 S (2 at 2.49, 2 at 2.76 and 2 at 3.21 Å). S has 3 Sb (1 at 2.49, 1 at 2.76 and 1 at 3.21 Å) and 3 Na (1 at 2.83, 1 at 2.87 and 1 at 2.90 Å). The shortest Sb–Sb distance is 3.81 Å, Na–Sb 3.82 Å and Na–Na 4.00 Å.", "Formation energy: −0.753 eV per atom, from bcc Na (space group Im-3m), rhombohedral Sb (space group R-3m) and orthorhombic S₈ (space group Fddd).", "Magnetism: no moments survive from a start with parallel spins.", "Band gap (PBE+D3): 0.43 eV, indirect, from the zone-boundary point k = (0, 1, 0) to a point near k = (0.95, 0, −0.56). The least direct gap is 0.57 eV, at the zone-boundary point k = (0, 1, 0). Here k is in the reciprocal axes of the conventional cell."]}, "run_times": {"this_calculation": ["PBE+D3 single point (8 atoms, 4×4×4 k-mesh, spin-polarised): 36 s on 4 vCPUs (Intel Xeon).", "PBE+D3 relaxation, 2 runs (8 atoms, 10 steps): 8 s (100 k-points) and 21 s (240 k-points) on 16 vCPUs (AMD EPYC).", "PBE+D3 single point with band energies (8 atoms, 150 k-points, bands at 410 k-points): 9 s on 16 vCPUs (Intel Xeon).", "PBE+D3 single point with band energies, 3 runs (8 atoms, 150 k-points): from 6 s (bands at 15 k-points) to 10 s (bands at 91 k-points) on 4 vCPUs (AMD EPYC), summing to 24 s.", "s-dftd3, D3 dispersion energies at several volumes (8 atoms): 1 s on 4 vCPUs (Intel Xeon).", "Together these used 14 vCPU-minutes."]}}